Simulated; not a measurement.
{"formula": "MgCdO2", "space_group": "R-3m", "property": "point defect", "of": {"defect": "Cd vacancy"}, "method": {"name": "HSE06 supercell at one k-point, with the atoms held where r²SCAN left them after a search in PBEsol, and corrected for its size", "program": "VASP 6.6.1, with our DFT code for the band gap and the permittivities, and pydefect 0.10.1 for the correction", "known_error": "This sort of defect wasn't checked systematically, but donors' levels deeper than 0.1 eV were 0.3 eV from measured ones on average, and anion vacancies' 0.5 eV; it binds localised holes less deeply than our study in r²SCAN, by up to 2 eV in the widest gaps."}, "notes": ["Charges from +4 to −2 were calculated, in a supercell of 72 atoms whose images lie 9.5 Å apart. There, at one mean-value k-point, away from Γ, VASP relaxed 35 defect structures with PBEsol, and then, with r²SCAN, the best at each charge that the defect held. A relaxation stops, often at its first step in the second functional, once it is predicted to gain under 4 meV more in the first or 8 meV in the second, and that gain is counted. One that runs out of steps may have up to 50 meV left. The size correction (after Kumagai and Oba) uses a static permittivity of 13.5 to 14.9 by axis.", "At a charge of 0 or above, the vacancy's holes can bond the anions around it in many ways. So further starting structures brought those anions together, or moved one towards the empty site. The most promising new structures, if any, were also relaxed in r²SCAN, and count where it finds them clearly lower. A still lower one isn't ruled out.", "Only the nearest neighbours are listed, so longer bonds may be left out.", "The remaining notes are on the crystal's structure and ground state.", "The gap of an oxide of Zn, Cd, In or tetravalent Sn in r²SCAN is often half the real one."], "caution": "Some of these results are doubtful; see the notes after them.", "structure": {"cell": {"a": 3.139, "c": 15.717}, "sites": [["Mg", "3a", 0, 0, 0], ["Cd", "3b", 0, 0, 0.5], ["O", "6c", 0, 0, 0.2604]], "relaxed_in": "r²SCAN", "starting_structure": "a calculated one from the Open Quantum Materials Database"}, "values": {"host_band_gap_eV": 2.93, "stable_charges": [2, -2], "further_charges_may_be_stable": true, "transition_levels": [{"charges": "+2/-2", "above_valence_band_eV": 0.68, "below_conduction_band_eV": 2.25}]}, "ground_state": {"method": "r²SCAN", "program": "our DFT code", "energy_above_hull_meV_per_atom": 59, "magnetic_order": "none"}, "notes_on_the_results": {"notes": ["VASP then ran HSE06 on five of the defect's structures and on the perfect cell, with the atoms held. Those are the states that were stable in r²SCAN or might become so, and the hybrid hasn't tested any other charge. The valence-band top is the perfect cell's highest level, moved by r²SCAN's step from its k-point to the true top, and the gap of 2.9 eV is HSE06's by our DFT code.", "As the Fermi level rises through the gap, the defect's charge goes from +2 to −2. (+2/−2) lies 0.68 eV above the valence-band top and 2.25 eV below the conduction-band bottom. It takes more than one electron at once (negative U), and there the charge +1 lies 0.56 eV higher, 0 lies 0.16 eV higher and −1 lies 0.03 eV higher.", "Counting from the valence-band top, the study from r²SCAN's energies, in the same gap, has (+2/−1) unsettled at 0.52 eV; (−1/−2) at 0.96 eV. That study's energy at a charge of −1 isn't plain r²SCAN's, whose self-interaction tends to spread a carrier. The trapped hole's energy is taken from its orbital, as calculated in the same structure without that carrier.", "At a charge of −2, its 6 nearest O (at first 2.34 Å away) move about 0.1 Å outwards. At a charge of +2, one O atom nearby moves 1.8 Å towards the site, and then has 2 O at 1.48 Å.", "At a charge of +2, HSE06 leaves a force of 1.3 eV/Å, net of any in the perfect cell, on an atom, so that state might gain up to some tenths of an eV by relaxing. With self-interaction taken out, the study in r²SCAN traps a hole 0.96 eV from the valence-band top, at a charge of −1. Methods can differ by half an eV or more on such a carrier, even on one structure.", "HSE06 often makes so wide a gap too narrow, by a few tenths of an eV or, in the widest, by over 2 eV, so levels may lie further from one edge or both than is given, and one just inside the true gap may be missed."]}, "run_times": {"this_property": ["Our DFT code, r²SCAN single point (4 atoms, 256 k-points): 2 s on 4 vCPUs (Intel Xeon 6975P-C).", "Our DFT code, HSE06 single point with band energies (4 atoms, 256 k-points, bands at 2 k-points): 16 s on 16 vCPUs (AMD EPYC).", "Our DFT code, r²SCAN single point with band energies (4 atoms, 500 k-points, bands at 4 k-points): 9 s on 4 vCPUs (Intel Xeon Platinum 8124M).", "Our DFT code, r²SCAN DFPT Γ-point phonons, permittivity and Born charges with their ground state (4 atoms, 432 k-points, further k-points of its own for the field's response): 20 s on 4 vCPUs (Intel Xeon 6975P-C).", "pydefect, finite-size charge corrections, 40 runs: 1 to 6 s each on 4 vCPUs, summing to 83 s.", "Its runs, timed or not, include those on the perfect crystal, and the semilocal search for the defect's structures."]}}